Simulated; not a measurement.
{"formula": "Ca2ScUO6", "space_group": "P2_1/c", "property": "band gap", "method": {"name": "HSE06, without phonons or spin–orbit coupling", "program": "dft", "known_error": "We have no test on such magnets, and in our tests on four magnetic dioxides of actinides HSE06 missed the measured gap by 0.3 eV on average."}, "notes": ["Spin–orbit coupling, which is left out, splits a partly filled f shell, and may change this gap markedly.", "Coordinates of k are in the reciprocal axes of the conventional cell.", "The remaining notes are on the crystal's structure and ground state.", "The ground state's moments on uranium are the spins alone, without the orbital moments that spin–orbit coupling brings. The real moments on uranium, and their order, may be quite different, or they may vanish.", "r²SCAN+U can choose the wrong magnetic order, or give one to a crystal that really has none."], "caution": "The crystal's structure or ground state is in some doubt; see the notes after the results.", "values": {"band_gap_eV": 3.89, "gap_type": "direct", "valence_top_at": "zone-boundary point k = (0, 0.5, 0.5)", "conduction_bottom_at": "zone-boundary point k = (0, 0.5, 0.5)", "least_direct_gap_eV": 3.89, "band_gap_with_spin_orbit_eV": null, "sizes_of_the_largest_moments_within_atomic_spheres_μB": {"U": 0.87}}, "structure": {"cell": {"a": 5.633, "b": 5.831, "c": 9.845, "beta": 124.5}, "sites": [["Ca", "4e", 0.2338, 0.0532, 0.7491], ["Sc", "2a", 0, 0, 0], ["U", "2d", 0.5, 0, 0.5], ["O", "4e", 0.1338, 0.1998, 0.44], ["O", "4e", 0.2386, 0.6975, 0.4377], ["O", "4e", 0.3624, 0.0478, 0.2476]], "relaxed_in": "r²SCAN+U (U = 1 eV on uranium)", "starting_structure": "a calculated one from the Alexandria database"}, "ground_state": {"method": "r²SCAN+U", "program": "dft", "energy_above_hull_meV_per_atom": 0, "band_gap_eV": 2.6, "band_gap_with_spin_orbit_eV": 2.37, "magnetic_order": "ferromagnetic", "kind_of_order_is_decided_in_this_method": false}, "notes_on_the_results": {"notes": ["Both edges belong to the majority spin.", "The valence bands are as high at Γ, to within 0.01 eV.", "HSE06 with spin–orbit coupling isn't set up here for magnets. The change that the coupling makes in r²SCAN+U would leave a gap of 3.66 eV, but what it does to this partly filled shell there needn't hold in HSE06.", "The remaining notes are on the crystal's structure and ground state.", "The magnetic order is undecided, since the lowest states are too close to rank with confidence.", "The gap depends on the order: in r²SCAN+U and on the same k-points, another state, with opposed spins and no net moment, has a gap that is 0.14 eV wider."]}, "run_times": {"this_property": ["HSE06 single point with band energies, 2 runs (20 atoms, 36 k-points, bands at 6 k-points, spin-polarised): 6.0 to 7.5 min each on 16 vCPUs (Intel Xeon).", "PBEsol+U single point, 2 runs (20 atoms, 12 k-points, spin-polarised): 17 to 22 s each on 4 vCPUs (Intel Xeon).", "PBEsol+U search for the lowest filling of the orbitals (20 atoms, 12 k-points, spin-polarised, light settings): 3.3 min on 4 vCPUs (Intel Xeon).", "Together these used 3.9 vCPU-hours."]}}